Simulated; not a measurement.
{"formula": "RbLaW2O8", "space_group": "C2/m", "property": "spin–orbit splittings at the band edges", "method": {"name": "r²SCAN with spin–orbit coupling", "program": "dft", "known_error": "In our tests on 11 semiconductors with no atom heavier than tellurium, r²SCAN's split-off energies were typically 5% under the measured ones (in Carrier and Wei, arXiv:cond-mat/0403409), while its gaps are usually too narrow, and its spin splittings have had only one test against measurement (Sakano et al., arXiv:1205.3005)."}, "notes": ["The bands, and so the gap, were made self-consistent with spin–orbit coupling, with no atom moved.", "The crystal has an inversion, which with time reversal keeps every level twofold, so no band's spins are split.", "Coordinates of k are in the reciprocal axes of the conventional cell.", "The remaining notes are on the crystal's structure and ground state.", "In a wide-gap oxide of Ti, V, Nb, Ta, Mo or W, the gap in r²SCAN is typically 0 to 15% below the measured edge of absorption, by our tests."], "values": {"r²SCAN_gap_without_the_coupling_eV": 4.12, "r²SCAN_gap_with_the_coupling_eV": 4.04, "valence_top_at": "near k = (0, 0.62, 0.02)", "conduction_bottom_at": "zone-boundary point k = (0.5, 0.5, 0)", "valence_spin_splitting_meV": 0, "valence_spin_splitting_coefficient_α_eV_Å": 0, "conduction_spin_splitting_meV": 0, "conduction_spin_splitting_coefficient_α_eV_Å": 0}, "structure": {"cell": {"a": 10.39, "b": 10.941, "c": 7.682, "beta": 126.03}, "sites": [["Rb", "4i", 0.1853, 0, 0.5322], ["La", "4g", 0, 0.1973, 0], ["W", "4h", 0, 0.3369, 0.5], ["W", "4i", 0.3024, 0, 0.0672], ["O", "4i", 0.0836, 0, 0.9084], ["O", "4i", 0.4859, 0, 0.6547], ["O", "8j", 0.0438, 0.2389, 0.3571], ["O", "8j", 0.1667, 0.3745, 0.0519], ["O", "8j", 0.2154, 0.3743, 0.7307]], "relaxed_in": "r²SCAN", "starting_structure": "a measured one from the Crystallography Open Database"}, "ground_state": {"method": "r²SCAN", "program": "dft", "energy_above_hull_meV_per_atom": 0, "magnetic_order": "none"}, "notes_on_the_results": {"notes": ["Without the coupling, neither edge is a threefold level that lies clear of the other bands, so no split-off energy is given."]}, "run_times": {"this_property": ["r²SCAN+SOC single point with band energies (24 atoms, 3×3×3 k-mesh, with a search for the band edges over many further k-points): 26 s on 16 vCPUs (AMD EPYC)."]}}